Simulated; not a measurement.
{"formula": "Pt2Cu5B", "space_group": "Pbam", "property": "optical response and colour of a metal", "method": {"name": "r²SCAN", "program": "dft", "known_error": "In our tests on 21 metals, its reflectance near 633 nm missed the measured one by 4 percentage points in the median, but by 19 to 28 in copper, TiN and AuAl₂, and in an earlier test by 38 in VN."}, "notes": ["The spectrum is that of independent particles, without local fields or spin–orbit coupling. The free electrons' damping isn't calculated, but taken as 0.1 eV. The transitions between bands are smeared by 0.1 eV, and their lifetimes, which would smooth peaks and dips, are left out.", "A reflectance is a flat surface's at normal incidence, and the colour is that of its mirror reflection in daylight. They and ε are means over polarisations. The film is free-standing and has that mean ε, and the sunlight is AM1.5G. The sphere is far smaller than the wavelength, and a value for a range is a mean over photon energy.", "r²SCAN puts the filled d bands of Cu too high, so any transitions from them begin too low, in a true metal by some tenths of an eV.", "The lowest plasmon is taken as the first energy at which ε₁ rises through zero with an ε₂ under 2, or under 5 if that zero is sharp."], "values": {"unscreened_plasma_energy_of_free_electrons_eV": 6.0, "least_unscreened_plasma_energy_over_polarisations_eV": 5.41, "polarisation_of_plasmon_and_onset": "along b", "lowest_plasmon_eV": null, "interband_onset_eV": null, "reflectance_percent": {"450 nm": 55, "550 nm": 61, "633 nm": 63, "650 nm": 63}, "permittivity_at_633_nm": {"ε1": -6.1, "ε2": 18}, "interband_ε2": {"0.5 eV": 76, "0.75 eV": 35, "1 eV": 22, "1.25 eV": 16, "1.5 eV": 16, "2 eV": 18, "3 eV": 9.4, "5 eV": 6.0}, "plasmonic_quality_−ε1/ε2_at_633_nm": 0.33, "colour_CIELAB": {"L*": 82, "a*": 0, "b*": 6, "C*": 6}, "sunlight_absorbed_by_an_opaque_piece_percent": 32, "daylight_through_a_10_nm_film_percent": 27, "width_of_hyperbolic_range_eV": 0.0, "absorption_of_a_small_sphere_in_water_um2_per_um3": {"400 to 700 nm": 21, "700 to 1350 nm": 4.7}, "mean_interband_ε2_from_800_to_2500_nm": 28}, "structure": {"cell": {"a": 6.395, "b": 11.031, "c": 2.71}, "sites": [["Pt", "4g", 0.1845, 0.393, 0], ["Cu", "2b", 0, 0, 0.5], ["Cu", "4g", 0.2371, 0.6299, 0], ["Cu", "4h", 0.0214, 0.775, 0.5], ["B", "2d", 0, 0.5, 0.5]], "relaxed_in": "r²SCAN", "starting_structure": "a calculated one from the Alexandria database"}, "ground_state": {"method": "r²SCAN", "program": "dft", "energy_above_hull_meV_per_atom": 79, "magnetic_order": "none"}, "notes_on_the_results": {"notes": ["The free electrons' plasma energy is 6.00 eV (6.3 along a, 6.3 along b and 5.4 along c). The plasmon is given for light polarised along b, where the crystal conducts best. That polarisation's ε₁ first rises through zero at 5.40 eV, but with an ε₂ of 5.1 that is too damped to count as a plasmon. That polarisation has no plasmon up to 24 eV.", "For light polarised along b, the ε₂ of the transitions between bands is already over 1 at 0.3 eV, the lowest energy that is looked at, so no onset is given.", "At 633 nm, by axis, ε is −9.4 + 13i along a, −9.7 + 13i along b and 0.75 + 29i along c. Depending on the polarisation, it reflects 65% along a, 65% along b and 59% along c, a contrast of 6 points.", "The absorption of a small sphere of it in water has no strong, clear peak between 0.5 and 5 eV, but rises to 66 μm² per μm³ by 5 eV. The sphere's plasmon needs ε₁ near −3.5 and a small ε₂.", "From 4.45 eV to 5.53 eV, ε₁ is negative for one polarisation and positive for another, and that is the widest of several such stretches. But to count as hyperbolic it has to be larger in size than ε₂ in both, and no such range is 0.05 eV wide. Within that stretch it comes nearest at 4.86 eV, where ε is −0.15 + 5.7i along a, −0.54 + 6.2i along b and 0.57 + 6.4i along c."]}, "run_times": {"this_property": ["r²SCAN single point with independent-particle optics (16 atoms, 330 k-points, 165-point k-mesh for the optics, 221 bands, k·p interpolation between the k-points): 3.2 min on 4 vCPUs (Intel Xeon)."]}}